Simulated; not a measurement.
{"formula": "IrGa2Sn", "space_group": "Cmcm", "property": "optical response and colour of a metal", "method": {"name": "r²SCAN", "program": "dft", "known_error": "In our tests on 21 metals, its reflectance near 633 nm missed the measured one by 4 percentage points in the median, but by 19 to 28 in copper, TiN and AuAl₂, and in an earlier test by 38 in VN."}, "notes": ["The spectrum is that of independent particles, without local fields or spin–orbit coupling. The free electrons' damping isn't calculated, but taken as 0.1 eV. The transitions between bands are smeared by 0.1 eV, and their lifetimes, which would smooth peaks and dips, are left out.", "A reflectance is a flat surface's at normal incidence, and the colour is that of its mirror reflection in daylight. They and ε are means over polarisations. The film is free-standing and has that mean ε, and the sunlight is AM1.5G. The sphere is far smaller than the wavelength, and a value for a range is a mean over photon energy.", "The lowest plasmon is taken as the first energy at which ε₁ rises through zero with an ε₂ under 2, or under 5 if that zero is sharp. The strongest peak of energy loss can lie far higher. Over 8 eV ε₁ often grazes zero, so the plasmon can be many eV wide, and another zero could have counted. Its energy hasn't been tested against measurement.", "The remaining notes are on the crystal's structure and ground state.", "r²SCAN puts grey tin, the reference for Sn, about 0.1 eV per atom too far below white tin, the metal (against the real difference in Mehl et al., arXiv:2010.07168). So a metal's formation energy can be about 0.1 eV too high for each Sn atom, as our fit to measured intermetallics also finds, with a wide scatter. That changes its energy above the hull only where elemental Sn is a competing phase."], "values": {"unscreened_plasma_energy_of_free_electrons_eV": 4.36, "least_unscreened_plasma_energy_over_polarisations_eV": 3.83, "polarisation_of_plasmon_and_onset": "along a", "lowest_plasmon_eV": 16.54, "interband_onset_eV": null, "reflectance_percent": {"450 nm": 55, "550 nm": 53, "633 nm": 56, "650 nm": 56}, "permittivity_at_633_nm": {"ε1": 2.1, "ε2": 26}, "interband_ε2": {"0.5 eV": 22, "0.75 eV": 24, "1 eV": 40, "1.25 eV": 34, "1.5 eV": 30, "2 eV": 25, "3 eV": 17, "5 eV": 13}, "colour_CIELAB": {"L*": 78, "a*": 1, "b*": 0, "C*": 1}, "sunlight_absorbed_by_an_opaque_piece_percent": 42, "daylight_through_a_10_nm_film_percent": 18, "width_of_hyperbolic_range_eV": 0.0, "absorption_of_a_small_sphere_in_water_um2_per_um3": {"400 to 700 nm": 11, "700 to 1350 nm": 3.9}, "mean_interband_ε2_from_800_to_2500_nm": 30}, "structure": {"cell": {"a": 3.793, "b": 9.069, "c": 8.246}, "sites": [["Ir", "4c", 0, 0.2179, 0.25], ["Ga", "8f", 0, 0.3596, 0.5404], ["Sn", "4c", 0, 0.9287, 0.25]], "relaxed_in": "r²SCAN", "starting_structure": "a calculated one from the Alexandria database"}, "ground_state": {"method": "r²SCAN", "program": "dft", "energy_above_hull_meV_per_atom": 115, "magnetic_order": "none"}, "notes_on_the_results": {"notes": ["The free electrons' plasma energy is 4.36 eV (5.2 along a, 3.8 along b and 3.9 along c). The plasmon is given for light polarised along a, where the crystal conducts best. That polarisation's ε₁ first rises through zero at 0.80 eV, but with an ε₂ of 37 that is too damped to count as a plasmon. The lowest zero that is sharp, or has little loss, is the plasmon at 16.54 eV.", "Up to 8 eV, the mean ε₂ of the transitions between bands has a local peak of 39 at 1.0 eV. For light polarised along a, the ε₂ of the transitions between bands is already over 1 at 0.3 eV, the lowest energy that is looked at, so no onset is given. A clear window, in which it stays under 1 just above the plasmon, is looked for only where the plasmon lies under 5 eV.", "At 633 nm, by axis, ε is 0.16 + 22i along a, 2.2 + 37i along b and 4.0 + 19i along c. Depending on the polarisation, it reflects 55% along a, 62% along b and 50% along c, a contrast of 12 points.", "The absorption of a small sphere of it in water has no strong, clear peak between 0.5 and 5 eV, but rises to 42 μm² per μm³ by 5 eV. The sphere's plasmon needs ε₁ near −3.5 and a small ε₂.", "From 2.46 eV to 4.25 eV, ε₁ is negative for one polarisation and positive for another, and that is the widest of several such stretches. But to count as hyperbolic it has to be larger in size than ε₂ in both, and no such range is 0.05 eV wide. Within that stretch it comes nearest at 3.46 eV, where ε is −1.3 + 16i along a, −4.9 + 18i along b and 4.9 + 19i along c."]}, "run_times": {"this_property": ["r²SCAN single point with independent-particle optics (8 atoms, 432 k-points, 216-point k-mesh for the optics, 111 bands, k·p interpolation between the k-points): 94 s on 4 vCPUs (AMD EPYC)."]}}